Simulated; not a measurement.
{"formula": "Sr3V2S8", "space_group": "R-3m", "property": "refractive index and optical absorption", "method": {"name": "r²SCAN by independent particles, moved to HSE06's gap, without excitons, local fields, phonons or spin–orbit coupling", "program": "dft", "known_error": "In our tests on 54 crystals with direct gaps over 1.2 eV, it missed the refractive index measured below the gap by 3% on average, while Abbe numbers were about a quarter too high, and absorption near the edge was often only half the measured."}, "notes": ["The onsets share the error of HSE06's gap. We have no test on such crystals, and in our tests on other compounds of early transition metals HSE06 was usually wider than the measured gap, mostly an edge of absorption, by 0.4 to 1.0 eV.", "Coordinates of k are in the reciprocal axes of the conventional cell.", "The remaining notes are on the crystal's structure and ground state.", "The gap in r²SCAN is typically 20 to 30% too narrow, by our tests."], "caution": "Some of these results are doubtful; see the notes after them.", "structure": {"cell": {"a": 6.613, "c": 25.103}, "sites": [["Sr", "3a", 0, 0, 0], ["Sr", "6c", 0, 0, 0.2068], ["V", "6c", 0, 0, 0.4062], ["S", "6c", 0, 0, 0.3218], ["S", "18h", 0.1597, 0.8403, 0.1039]], "relaxed_in": "r²SCAN", "starting_structure": "a calculated one from the Open Quantum Materials Database"}, "values": {"refractive_index_at_long_wavelengths": 2.66, "electronic_permittivity": 7.05, "refractive_index_at_589_nm": 3.43, "refractive_index_at_589_nm_by_polarisation": {"across c": 3.6, "along c": 3.06}, "birefringence_at_long_wavelengths": 0.073, "birefringence_at_589_nm": 0.547, "abbe_number": null, "onset_of_direct_absorption_at_1_per_μm_eV": 2.1, "onset_above_band_gap_eV": 0.26, "onset_of_direct_absorption_at_10_per_μm_eV": 2.22, "direct_absorption_at_589_nm_per_μm": 2.4, "efficiency_of_an_ideal_solar_cell_0.5_μm_thick_by_direct_absorption_percent": 17.6}, "ground_state": {"method": "r²SCAN", "program": "dft", "energy_above_hull_meV_per_atom": 51, "magnetic_order": "none"}, "notes_on_the_results": {"notes": ["Every transition is moved up by 0.66 eV, which makes the least direct gap 2.10 eV, as in HSE06. The band gap in HSE06 is 1.84 eV, and without phonons nothing is absorbed between the two.", "The transition across r²SCAN's least direct gap, at a point near k = (0.02, 0, 0.78), is weak: its Kane energy 2|p|²/m is 0.73 eV, as a mean over polarisations (1.1 across c and 0.00 along c). That is summed over the 2 transitions within about 0.03 eV of the lowest. The first transition at that point whose mean Kane energy is 1 eV or more lies 0.53 eV higher.", "Some polarisation reaches 1 per μm at 2.10 eV, and at 2.30 eV all of them do, a spread of 0.21 eV. By axis, it is first reached at 2.10 eV across c and 2.30 eV along c.", "Up to 9 eV, the mean ε₂, smoothed by 0.1 eV, has peaks of 8.8 at 2.9 eV, 9.3 at 4.1 eV and 6.3 at 5.0 eV.", "Light of 589 nm lies above the direct gap, so the index there is the real part of a complex one, which we haven't tested and which can change fast with the wavelength. The mean index rises by 0.3506 from 656 to 486 nm, for an Abbe number of 6.9, which doesn't count, since the crystal absorbs at or near those wavelengths.", "Sunlight (AM1.5G) offers 18.6 mA/cm² above the band gap of 1.84 eV, of which a film 500 nm thick on a mirror, with no reflection at its front, absorbs 12.5 by direct transitions. With only the radiative loss of a perfect absorber with that gap, a film's efficiency would be 17.6%."]}, "run_times": {"this_property": ["HSE06 single point with band energies (13 atoms, 4×4×4 k-mesh, bands at 2 k-points): 25 s on 16 vCPUs (AMD EPYC).", "r²SCAN single point with independent-particle optics, 2 runs (13 atoms, 108 k-points): 19 s (1 k-point for the optics, 45 empty bands) and 5.8 min (84 empty bands, k·p interpolation between the k-points) on 4 vCPUs (AMD EPYC).", "Together these used 31 vCPU-minutes."]}}